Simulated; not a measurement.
{"formula": "GaSiAsSe", "space_group": "P3m1", "property": "dielectric response", "method": {"name": "r²SCAN perturbation theory for the field, and r²SCAN+rVV10 finite displacements for the vibrations, at 0 K", "program": "dft", "known_error": "In our tests against measurements, in r²SCAN, electronic permittivities of main-group and closed-shell compounds were typically 4% too high (65 crystals), and static ones under 20 were 4% off (85, mostly measured at room temperature)."}, "notes": ["In our tests on crystals that have gaps under 1.5 eV and no Pb or Bi, the electronic permittivity was up to 40% off.", "The indices and the reflectance, at normal incidence, hold well below the gap and above the vibrations, and the polarisability is by Clausius and Mossotti's relation. A single permittivity is a mean over directions, and the single index and the reflectance follow from the mean electronic permittivity. The principal indices are listed lowest first, and the birefringence is their spread.", "Tensors have x along a and y in the plane of a and b, and a Born tensor is that of the atom at its site's listed position, with a row for each direction of the field.", "The listed frequencies are harmonic, at Γ and transverse, with each degenerate set given once. Stability away from Γ wasn't calculated.", "The static permittivity is for a cell that keeps its shape, so it leaves out any part from a piezoelectric strain."], "caution": "Some of these results are doubtful; see the notes after them.", "structure": {"cell": {"a": 3.72, "c": 7.941}, "sites": [["Ga", "1a", 0, 0, 0], ["Si", "1a", 0, 0, 0.2999], ["As", "1b", "1/3", "2/3", 0.4336], ["Se", "1c", "2/3", "1/3", 0.8538]], "relaxed_in": "r²SCAN+rVV10", "starting_structure": "a calculated one from the Alexandria database"}, "values": {"static_permittivity": 9.5, "electronic_permittivity": 8.16, "ionic_permittivity": 1.34, "refractive_index": 2.86, "principal_refractive_indices": [2.522, 3.011, 3.011], "birefringence": 0.489, "reflectance_below_the_gap": 0.232, "electronic_polarisability_Å3_per_formula_unit": 16.0, "static_permittivity_tensor": [[11.0, 0, 0], [0, 11.0, 0], [0, 0, 6.56]], "electronic_permittivity_tensor": [[9.06, 0, 0], [0, 9.06, 0], [0, 0, 6.36]], "born_charges_e": [{"site": "Ga", "mean": 1.88, "tensor": [[2.32, 0, 0], [0, 2.32, 0], [0, 0, 1.01]]}, {"site": "Si", "mean": 0.92, "tensor": [[1.31, 0, 0], [0, 1.31, 0], [0, 0, 0.15]]}, {"site": "As", "mean": -0.97, "tensor": [[-1.31, 0, 0], [0, -1.31, 0], [0, 0, -0.29]]}, {"site": "Se", "mean": -1.83, "tensor": [[-2.31, 0, 0], [0, -2.31, 0], [0, 0, -0.87]]}], "infrared_active_frequencies_cm-1": [69, 145, 216, 266, 372, 450], "permittivity_that_each_adds": [0.01, 0.0, 1.06, 0.06, 0.21, 0.0], "other_optical_frequencies_cm-1": [], "highest_polar_longitudinal_frequency_cm-1": 450}, "ground_state": {"method": "r²SCAN+rVV10", "program": "dft", "energy_above_hull_meV_per_atom": 39, "magnetic_order": "none"}, "notes_on_the_results": {"notes": ["The least direct gap is only 1.45 eV in r²SCAN+rVV10, whose gaps are usually too narrow, so the electronic permittivity and the figures that grow with it may be too large. In our tests r²SCAN's ε∞ was 7% above measurement in GaAs, but 29% in Cu₂O, whose band edge has d states.", "Of the 1.34 that the ions add to the mean permittivity, 1.06 comes from the vibration at 216 cm⁻¹ (kinetic energy 53% Ga and 47% Se) and 0.21 from that at 372 cm⁻¹ (74% Si and 26% As). The polar vibrations' mean frequency, weighted by what each adds and taken over inverse squares, is 230 cm⁻¹. That leaves out those under 216 cm⁻¹, which together add only 0.01.", "The lowest optical vibration's kinetic energy is 44% As, 21% Se, 19% Ga and 15% Si, and the highest one's 81% Si.", "The remaining notes are on the crystal's structure and ground state.", "At its size, the gap in r²SCAN+rVV10 is typically 20 to 40% too narrow, by our tests, and can be under half the real one."]}, "run_times": {"this_property": ["r²SCAN+rVV10 finite-difference Γ-point phonons with their ground state (4 atoms, 243 k-points): 19 s on 16 vCPUs (AMD EPYC).", "r²SCAN DFPT permittivity and Born charges with their ground state (4 atoms, 243 k-points, 1,125-point k-mesh for the density and further k-points of its own for the field's response): 61 s on 4 vCPUs (AMD EPYC).", "Together these used 9.1 vCPU-minutes."]}}